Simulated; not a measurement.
{"formula": "CaYAg", "space_group": "I4mm", "property": "relaxed structure and formation energy", "method": {"name": "r²SCAN", "program": "dft", "known_error": "On alloys and other crystals with few anions or none in our tests, it missed measured formation enthalpies by 0.05 eV per atom and volumes by 1.5% on average. Its competing phases and elements may have used any of our builds. Put on one zero, their energies agreed within 0.13 meV per atom in nine of ten, but about one magnetic run in fifty ended in another state."}, "notes": ["A learned potential took the relaxation's first steps, and DFT finished it. No distortion of lower symmetry was looked for, except any that an order of spins or orbitals brings, so the crystal may be unstable against one.", "In our tests the cohesive energies of 22 transition metals missed by 0.4 eV per atom on average, and a compound carries its elements' errors in proportion.", "The states at the Fermi level are averaged over about 0.1 eV.", "The formation energy is relative to fcc Ca, hcp Y (ferromagnetic in r²SCAN, unlike the real metal; the moments lower that metal by about 40 meV per Y atom) and fcc Ag."], "structure": {"cell": {"a": 3.65, "c": 13.143}, "sites": [["Ca", "2a", 0, 0, 0], ["Y", "2a", 0, 0, 0.2733], ["Ag", "2a", 0, 0, 0.6496]], "relaxed_in": "r²SCAN", "before_relaxation": {"source": "a calculated one from the Alexandria database", "space_group": "I4mm", "cell": {"a": 3.645, "c": 13.111}, "sites": [["Ca", "2a", 0, 0, 0], ["Y", "2a", 0, 0, 0.2797], ["Ag", "2a", 0, 0, 0.6506]]}}, "values": {"formation_energy_eV_per_atom": -0.157, "energy_above_hull_meV_per_atom": 69, "cohesive_energy_eV_per_atom": 3.18, "band_gap_eV": 0.0, "states_at_fermi_level_per_eV_per_atom": 0.69, "unenhanced_sommerfeld_coefficient_mJ_per_K2_per_mol_of_atoms": 1.62, "density_g_per_cm3": 4.49, "volume_Å3_per_atom": 29.18, "magnetic_order": "antiferromagnetic", "kind_of_order_is_decided_in_this_method": true, "net_moment_μB_per_formula_unit": 0.0, "dimensions_of_bonding": 3, "is_polar": true, "nearest_neighbours_Å": {"Y–Ag": 3.05, "Ca–Ag": 3.24}, "neighbours": {"Ca": "4 Ag at 3.24 Å, 5 Y (1 at 3.59 and 4 at 3.94 Å) and 4 Ca at 3.65 Å", "Y": "4 Ag at 3.05 Å, 5 Ca (1 at 3.59 and 4 at 3.94 Å) and 4 Y at 3.65 Å", "Ag": "4 Y at 3.05 Å and 4 Ca at 3.24 Å"}, "shortest_distances_of_other_pairs_Å": {"Ag–Ag": 3.65}, "lowest_mixture_of_other_formulas": [{"formula": "Y2Ag", "space_group": "Pnma", "share_of_atoms": 0.5, "formation_energy_eV_per_atom": -0.221, "structure_is_by_analogy": true}, {"formula": "Ca5Ag3", "space_group": "I4/mcm", "share_of_atoms": 0.333, "formation_energy_eV_per_atom": -0.257, "structure_is_from": "the Materials Project"}, {"formula": "Ca3Ag", "space_group": "Pnma", "share_of_atoms": 0.167, "formation_energy_eV_per_atom": -0.178, "structure_is_by_analogy": true}], "energy_above_that_mixture_meV_per_atom": 69}, "notes_on_the_results": {"notes": ["The hull is built from a list of measured and predicted phases of these elements, in the same method. Most of those were relaxed by a learned potential and then loosely by DFT, which in a few left the potential's cell as it was. Unlike the crystal, the competing phases and elements weren't searched for opposed orders of spins that no one atom holds, which could lower some of them.", "Another structure of this formula, one built by analogy with a form of YMgAg, in space group P-62m, lies 54 meV per atom above the crystal.", "Each spin is spread over several atoms or lies between them. The spin density's absolute value adds up to 0.52 μB per formula unit, and the moments within atomic spheres, without their signs, to 0.06. The state that counts as parallel spins has a net moment of 0.41 μB per formula unit. DFT often gives a metal weak moments that the real one lacks, so this one's may not be real."]}, "run_times": {"relaxation_and_ground_state": ["The learned potential PET-MAD, first guess at the structure, which DFT may not use (3 atoms): 8 s on 4 vCPUs (AMD EPYC).", "r²SCAN single point, 8 runs: from 4 s (3 atoms, 100 k-points, spin-polarised) to 18 s (6 atoms, 196 k-points, spin-polarised, light settings) on 4 vCPUs (Intel Xeon), summing to 74 s.", "r²SCAN single point (6 atoms, 288 k-points, spin-polarised, light settings): 22 s on 16 vCPUs (AMD EPYC).", "r²SCAN relaxation (3 atoms, 400 k-points, spin-polarised, 5 steps): 21 s on 4 vCPUs (Intel Xeon).", "r²SCAN relaxation, 2 runs (3 atoms, 2,700 k-points): 13 s (5 steps) and 35 s (spin-polarised, 4 steps) on 16 vCPUs.", "r²SCAN single point, 8 runs (spin-polarised, light settings): from 11 s (3 atoms, 200 k-points) to 40 s (6 atoms, 100 k-points) on 4 vCPUs (Intel Xeon), summing to 3.3 min.", "r²SCAN single point, 3 runs (6 atoms, 1,600 k-points, spin-polarised): 87 s to 4.8 min each on 16 vCPUs (Intel Xeon), summing to 10 min.", "r²SCAN single point with band energies (6 atoms, 1,600 k-points, bands at 348 k-points, spin-polarised): 8.4 min on 16 vCPUs (Intel Xeon).", "Together these used 5.7 vCPU-hours."]}}